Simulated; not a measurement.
{"formula": "Sr4PdPt", "space_group": "P4/mmm", "property": "optical response and colour of a metal", "method": {"name": "r²SCAN", "program": "dft", "known_error": "In our tests on 21 metals, its reflectance near 633 nm missed the measured one by 4 percentage points in the median, but by 19 to 28 in copper, TiN and AuAl₂, and in an earlier test by 38 in VN."}, "notes": ["The spectrum is that of independent particles, without local fields or spin–orbit coupling. The free electrons' damping isn't calculated, but taken as 0.1 eV. The transitions between bands are smeared by 0.1 eV, and their lifetimes, which would smooth peaks and dips, are left out.", "A reflectance is a flat surface's at normal incidence, and the colour is that of its mirror reflection in daylight. They and ε are means over polarisations. The film is free-standing and has that mean ε, and the sunlight is AM1.5G. The sphere is far smaller than the wavelength, and a value for a range is a mean over photon energy.", "The lowest plasmon is taken as the first energy at which ε₁ rises through zero with an ε₂ under 2, or under 5 if that zero is sharp. The strongest peak of energy loss can lie far higher."], "structure": {"cell": {"a": 5.231, "c": 7.405}, "sites": [["Sr", "4i", 0, 0.5, 0.2531], ["Pd", "1a", 0, 0, 0], ["Pt", "1d", 0.5, 0.5, 0.5]], "relaxed_in": "r²SCAN", "starting_structure": "a calculated one from the Alexandria database"}, "values": {"unscreened_plasma_energy_of_free_electrons_eV": 1.73, "least_unscreened_plasma_energy_over_polarisations_eV": 1.65, "polarisation_of_plasmon_and_onset": "none, as they are those of the mean ε", "lowest_plasmon_eV": 4.37, "interband_onset_eV": null, "width_of_clear_window_above_plasmon_eV": 0.0, "reflectance_percent": {"450 nm": 38, "550 nm": 74, "633 nm": 68, "650 nm": 67}, "permittivity_at_633_nm": {"ε1": -11, "ε2": 13}, "interband_ε2": {"0.5 eV": 39, "0.75 eV": 30, "1 eV": 27, "1.25 eV": 28, "1.5 eV": 26, "2 eV": 12, "3 eV": 2.9, "5 eV": 4.6}, "plasmonic_quality_−ε1/ε2_at_633_nm": 0.83, "colour_CIELAB": {"L*": 87, "a*": -14, "b*": 29, "C*": 32}, "sunlight_absorbed_by_an_opaque_piece_percent": 42, "daylight_through_a_10_nm_film_percent": 49, "width_of_hyperbolic_range_eV": 0.0, "absorption_of_a_small_sphere_in_water_um2_per_um3": {"400 to 700 nm": 45, "700 to 1350 nm": 5.3}, "mean_interband_ε2_from_800_to_2500_nm": 29}, "ground_state": {"method": "r²SCAN", "program": "dft", "energy_above_hull_meV_per_atom": 28, "magnetic_order": "none"}, "notes_on_the_results": {"notes": ["The free electrons' plasma energy is 1.73 eV (1.8 across c and 1.7 along c). The mean ε₁ first rises through zero at 0.22 eV, but with an ε₂ of 74 that is too damped to count as a plasmon. The lowest zero that is sharp, or has little loss, is the plasmon at 4.37 eV. By axis, the lowest plasmons are: 5.39 eV (a zero at 0.24 eV is too damped) across c and 4.47 eV (a zero at 0.17 eV is too damped) along c.", "Up to 8 eV, the mean ε₂ of the transitions between bands has local peaks of 5.5 at 3.6 eV, 4.9 at 5.0 eV and 3.6 at 6.6 eV. It is already over 1 at 0.3 eV, the lowest energy that is looked at, so no onset is given. It is over 1 at the plasmon, so no clear window, in which it would stay under 1, opens there.", "Between 0.5 and 5 eV, a small sphere of it in water absorbs with its most prominent peak at 2.52 eV, where its cross-section for each volume is 116 μm² per μm³ and ε is −3.3 + 2.2i for the polarisation that absorbs most. The sphere's plasmon needs ε₁ near −3.5 and a small ε₂.", "From 5.46 eV to 5.63 eV, ε₁ is negative for one polarisation and positive for another, and that is the widest of several such stretches. But to count as hyperbolic it has to be larger in size than ε₂ in both, and no such range is 0.05 eV wide. Within that stretch it comes nearest at 5.51 eV, where ε is 0.53 + 3.1i across c and −0.73 + 4.3i along c.", "The remaining notes are on the crystal's structure and ground state.", "Spin–orbit coupling takes the ground state's density of states at the Fermi level from 0.15 to 0.11 per eV per atom."]}, "run_times": {"this_property": ["r²SCAN single point with independent-particle optics (6 atoms, 294 k-points, 147-point k-mesh for the optics, 123 bands, k·p interpolation between the k-points): 65 s on 4 vCPUs (AMD EPYC)."]}}